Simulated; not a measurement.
{"formula": "Mo3AlB4", "space_group": "Pmmm", "property": "plasma frequency and Fermi velocity", "method": {"name": "r²SCAN", "program": "The DFT code and BoltzTraP2 26.3.1", "known_error": "In our tests on 28 metals, its plasma frequencies missed the measured ones by 13% in the median and were mostly too high, most of all in the magnets Fe and FeSn, at 1.7 and 2.6 times the measured."}, "notes": ["BoltzTraP2 interpolated the bands from 420 irreducible k-points. The sums over the Fermi surface are at 300 K, without spin–orbit coupling. The plasma frequency is Drude's, unscreened. All electrons are taken to have one mean free path λ, which isn't calculated. Correlations that make electrons heavier are left out."], "values": {"plasma_frequency_eV": 4.44, "rms_fermi_velocity_1e5_m_per_s": 4.87, "resistivity_times_mean_free_path_1e-16_ohm_m2": 13.1, "lowest_plasma_frequency_eV": 2.7, "highest_plasma_frequency_eV": 5.5, "resistivity_times_mean_free_path_along_best_axis_1e-16_ohm_m2": 9.08, "resistivity_times_mean_free_path_along_worst_axis_1e-16_ohm_m2": 28.7}, "structure": {"cell": {"a": 3.078, "b": 3.155, "c": 8.364}, "sites": [["Mo", "1a", 0, 0, 0], ["Mo", "2s", 0.5, 0, 0.3024], ["Al", "1g", 0, 0.5, 0.5], ["B", "2r", 0, 0.5, 0.2222], ["B", "2t", 0.5, 0.5, 0.108]], "relaxed_in": "r²SCAN", "starting_structure": "a calculated one from the Open Quantum Materials Database"}, "ground_state": {"method": "r²SCAN", "program": "dft", "energy_above_hull_meV_per_atom": 38, "magnetic_order": "none"}, "notes_on_the_results": {"notes": ["The plasma frequency is 5.50 eV along b, 4.66 along a and 2.70 along c, with a root mean square of 4.44. On their own k-mesh, these sums have 0.32 states per eV and atom at the Fermi level.", "The resistivity times λ is 9.08 × 10⁻¹⁶ Ω m² along b, 11.8 along a and 28.7 along c, with a harmonic mean of 13.1."]}, "run_times": {"this_property": ["r²SCAN single point with band energies (8 atoms, 560 k-points, bands at 168 k-points): 12 s on 4 vCPUs (AMD EPYC).", "r²SCAN single point with band energies, 2 runs (8 atoms, 560 k-points): 6 s (bands at 420 k-points) and 6 s (bands at 320 k-points) on 16 vCPUs (AMD EPYC).", "BoltzTraP2, band interpolation and Boltzmann transport, 2 runs (8 atoms): 7 s (5 bands, 168 irreducible k-points) and 8 s (6 bands, 420 irreducible k-points) on 4 vCPUs (AMD EPYC).", "Together these used 5.0 vCPU-minutes."]}}